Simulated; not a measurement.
{"formula": "PaHI6", "space_group": "C2/m", "property": "orbital make-up of the electronic states", "method": {"name": "r²SCAN+rVV10, with Löwdin's projections of the states", "program": "our DFT code", "known_error": "In our tests on 61 crystals, our DFT code and VASP agreed within 0.05 eV on a centre and 1 point on a share nine times in ten, but another choice of orbitals often changes a share by 10 to 60% of itself, and typically moves a centre by 0.1 eV, or by 0.3 for an early metal's d and 0.7 for a metal's p."}, "notes": ["Our DFT code projects the states on free atoms' orbitals, made orthogonal by Löwdin's method, and our own script averages over energy, so counts and shares are approximate.", "A shell's centre is the mean energy of the middle 80% of its filled states, over all its element's atoms, and its marks are the means around their 10% and 90% points. Its count includes its share of the bonds, so a formally empty shell has one too.", "Energies are from the valence-band top, and states are counted down to −12 eV, or −17 for Pa 6d and I 5p. A shell may have gaps between its marks, so its centre is a mean and needn't be a level. Weight in a distant band can pull a mark far out, and the centre too.", "In reality the 5f states of Pa are much changed by spin–orbit coupling and by correlation, which are left out, so their figures are only a rough guide.", "The shares of the highest filled and the lowest empty state are means over any states that are degenerate with them. Those within 0.3 eV can differ, since a flatter band nearby can outweigh that state.", "The rest of the states lies in shells that aren't named, such as most elements' outer s, or in no orbital, as between the atoms. Most metals' empty p shells aren't projected on, so their neighbours' counts and shares take in part of that weight.", "The d shell of Pa is wide enough to take in part of the neighbours' states, so its weight in the filled states can be too high.", "These states are calculated without spin–orbit coupling, which would split I 5p.", "The remaining notes are on the crystal's structure and ground state.", "Few compounds of Pa have been made, so a missing competing phase is likelier than usual.", "Where empty 5f levels set the gap, that in r²SCAN+rVV10 can be far narrower than a hybrid functional's, and we haven't tested it against measurement.", "With spin–orbit coupling a gap in r²SCAN+rVV10 is usually too narrow, so it needn't be nearer the real one than the gap without."], "values": {"filled_shells": {"Pa 6d": {"electrons_per_atom": 2.8, "centre_eV": null, "lower_mark_eV": null, "upper_mark_eV": -1.4}, "Pa 5f": {"electrons_per_atom": 1.7, "centre_eV": -1.14, "lower_mark_eV": -2.0, "upper_mark_eV": -0.7}, "H 1s": {"electrons_per_atom": 0.7, "centre_eV": -5.35, "lower_mark_eV": -5.5, "upper_mark_eV": -4.6}, "I 5p": {"electrons_per_atom": 5.1, "centre_eV": -1.69, "lower_mark_eV": -3.2, "upper_mark_eV": -0.6}}, "shares_within_0.3_eV_of_the_valence_band_top_percent": {"I 5p": 98, "Pa 5f": 1}, "shares_within_0.3_eV_of_the_conduction_band_bottom_percent": {"Pa 5f": 94, "I 5p": 5, "the rest": 1}, "shares_of_the_highest_filled_state_percent": {"I 5p": 99}, "shares_of_the_lowest_empty_state_percent": {"Pa 5f": 98, "I 5p": 1, "H 1s": 1, "the rest": 1}}, "structure": {"cell": {"a": 7.428, "b": 12.627, "c": 7.402, "beta": 112.91}, "sites": [["Pa", "2a", 0, 0, 0], ["H", "2c", 0, 0, 0.5], ["I", "4i", 0.2306, 0, 0.7363], ["I", "8j", 0.2534, 0.1619, 0.2471]], "relaxed_in": "r²SCAN+rVV10", "starting_structure": "a calculated one from the Alexandria database"}, "ground_state": {"method": "r²SCAN+rVV10", "program": "our DFT code", "energy_above_hull_meV_per_atom": 17, "magnetic_order": "none"}, "notes_on_the_results": {"notes": ["Part of Pa 6d lies far down, among the s bands, which pull its lower mark down to −11.9 eV, and can pull its centre too, which comes out at −3.48 eV, so neither is given as a value."]}, "run_times": {"this_property": ["Our DFT code, r²SCAN+rVV10 single point with density of states (8 atoms, 4×4×4 k-mesh, 648-point k-mesh for the density of states): 60 s on 16 vCPUs (Intel Xeon)."]}}